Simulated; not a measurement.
{"material": "LaB₆ on In₂AsP(001)", "family": "metallic compounds on III–V and II–VI semiconductors", "design": {"semiconductor": "In2AsP", "face": "(001)", "contact": "LaB6"}, "name": "LaB₆ on In₂AsP(001)", "semiconductor": "In2AsP", "semiconductor_face": "(001)", "contact": "LaB6", "contact_structure": "relaxed from COD 2104747", "contact_space_group": "Pm-3m", "spin": "none, so any magnetic order is left out", "terminating_element": null, "segregated_element": null, "method": "Periodic cells of alternating semiconductor and contact, each with two interfaces and its own orientation of the contact, which takes the strain. The learned potential PET-MAD chose each cell's endings and arrangement. Our DFT code then relaxed all but the semiconductor's middle in r²SCAN (PAW, 480 eV). A barrier joins r²SCAN's Fermi level to the bulk's HSE06 band edges through the electrostatic potential in that middle, with spin–orbit coupling in the valence edge. It and the interface energy are means of the cell's two interfaces. The interface energy is against the bulk semiconductor and the strained contact, whose strain energy is the learned potential's, at the chemical potentials given, which are in the middle of any range that is left free, and against the pure element for any added atoms. That with no reservoir has each cell at the potentials that favour it least, of those that the two crystals allow with the difference between the two mixed elements held as given. A relaxation has settled once its forces are under 0.12 eV/Å and the next step promises under 0.03 eV, or once they are under 0.35 eV/Å and two steps have gained under 0.03 eV.", "check_against_measurements": {"summary": "This method failed its comparison with measurements on such contacts. Against 47 published barriers of cleanly laid contacts on III–V crystals, nearly all pure metals and two on an antimony-covered face, it was 0.30 eV off (root mean square), and 0.19 eV too low on average. The difference between two contacts on one crystal was 0.22 eV off, which is worse than the 0.17 eV of predicting none, though the difference between two semiconductors under one metal did beat that. These compounds, the ordered alloys and interface energies are unchecked. So these values are this method's, and aren't known to be a real contact's.", "properties": {}}, "notes": ["arsenic's chemical potential is against its layers as r²SCAN relaxed them, which lie much further apart than in grey arsenic", "every interface is clean and at 0 K; the search lets the outer 3 to 4 Å of each crystal mix, which for a reactive metal can take up most or all of the contact, as that may be only 11 Å thick", "the search is short and can miss the lowest arrangement, and the barriers have no image lowering or band bending", "the k-mesh is shifted to leave out the zone's centre, so states at a band's very edge aren't sampled; a negative barrier means that the Fermi level lies in the band, and its size is rough", "VASP supplied the band edges' small steps from the k-mesh to the true extrema, and the spin–orbit shift", "the two mixed elements' chemical potentials differ as the energies of formation of InAs and InP do, or as nearly as the contact allows", "In₂AsP is an ordered crystal, which stands for the alloy with equal parts"], "caution": "Some of these results are doubtful; see the notes after them.", "electron_barrier_eV": -0.26, "hole_barrier_eV": 1.01, "hse06_band_gap_eV": 0.75, "interface_energy_J_per_m2": 0.46, "interface_energy_with_no_reservoir_J_per_m2": 1.61, "values_are": "means over the cells", "cells_without_a_result": 0, "barrier_standard_error_eV": 0.41, "barrier_standard_error_is": "from these cells' scatter", "chemical_potentials_against_the_elements_eV": {"In": -0.37, "As": -0.39, "P": -0.37, "La": -2.2, "B": -0.37}, "cells": [{"contact_face": "(100)", "contact_strains_percent": [2.3, 2.3], "area_angstrom2": 36.1, "formula": "As10B36In18La8P10", "electron_barrier_eV": -0.67, "hole_barrier_eV": 1.42, "interface_energy_J_per_m2": 0.56, "k_mesh": [4, 4, 1], "largest_force_eV_per_angstrom": 0.046, "relaxation_settled": true, "thickest_mixed_layer_angstrom": 0.0, "contact_atoms": 44, "contact_atoms_over_3.6_angstrom_from_the_semiconductors": 22, "structure_from_the_learned_potential": {"lattice_angstrom": [[4.247, 4.248, 0.0], [-4.247, 4.248, 0.0], [-2.155, 1.868, 41.946]], "species": ["B", "B", "B", "B", "B", "B", "B", "B", "B", "B", "La", "La", "P", "P", "In", "In", "As", "As", "In", "In", "P", "P", "In", "In", "As", "As", "In", "In", "P", "P", "In", "In", "As", "As", "In", "In", "P", "P", "In", "In", "As", "As", "In", "In", "P", "P", "In", "In", "As", "As", "La", "La", "B", "B", "B", "B", "B", "B", "B", "B", "B", "B", "B", "B", "La", "La", "B", "B", "B", "B", "B", "B", "B", "B", "B", "B", "B", "B", "La", "La", "B", "B"], "cartesian_positions_angstrom": [[1.283, 6.377, -16.754], [1.283, 2.129, -16.754], [0.018, 5.113, -16.748], [-1.248, 6.378, -16.756], [0.018, 0.866, -16.748], [-1.248, 2.13, -16.756], [0.018, 7.643, -16.751], [0.018, 3.395, -16.751], [0.017, 6.377, -15.51], [0.017, 2.129, -15.51], [-2.105, 4.256, -14.992], [2.142, 4.256, -14.992], [0.049, 2.128, -13.574], [0.049, 6.376, -13.574], [0.009, 0.007, -12.02], [0.009, 4.255, -12.02], [2.131, 4.254, -10.509], [-2.116, 4.254, -10.509], [2.123, 2.13, -8.905], [2.123, 6.378, -8.905], [0.0, 6.372, -7.501], [0.0, 2.124, -7.501], [0.0, 0.0, -6.048], [0.0, 4.248, -6.048], [2.124, 4.248, -4.501], [-2.124, 4.248, -4.501], [2.124, 2.124, -2.952], [2.124, 6.372, -2.952], [0.0, 6.372, -1.5], [0.0, 2.124, -1.5], [0.0, 0.0, -0.047], [0.0, 4.248, -0.047], [2.124, 4.248, 1.5], [-2.124, 4.248, 1.5], [2.124, 2.124, 3.048], [2.124, 6.372, 3.048], [0.0, 6.372, 4.501], [0.0, 2.124, 4.501], [0.0, 0.0, 5.954], [0.0, 4.248, 5.954], [2.124, 4.248, 7.501], [-2.124, 4.248, 7.501], [2.114, 2.125, 8.999], [2.114, 6.373, 8.999], [-0.008, 2.133, 10.506], [-0.008, 6.381, 10.506], [-0.009, 0.014, 11.931], [-0.009, 4.262, 11.931], [-2.135, 3.87, 13.559], [2.112, 3.87, 13.559], [-0.018, 1.843, 15.103], [-0.018, 6.091, 15.103], [-2.137, 4.019, 15.619], [2.11, 4.019, 15.619], [0.844, 3.999, 16.844], [-3.404, 3.999, 16.844], [3.374, 3.999, 16.846], [-0.873, 4.0, 16.846], [2.108, 2.742, 16.848], [-2.138, 5.272, 16.852], [-2.139, 2.742, 16.848], [2.109, 5.272, 16.852], [-2.138, 4.0, 18.082], [2.11, 4.0, 18.082], [-0.005, 6.105, 19.07], [-0.005, 1.857, 19.07], [-2.135, 3.994, 19.771], [2.112, 3.994, 19.771], [-3.397, 3.992, 21.021], [0.851, 3.992, 21.021], [-2.134, 5.255, 21.021], [2.113, 5.255, 21.021], [-0.875, 3.991, 21.024], [3.373, 3.991, 21.024], [-2.134, 2.733, 21.024], [2.113, 2.733, 21.024], [-2.136, 3.993, 22.272], [2.111, 3.993, 22.272], [-0.005, 6.101, 22.996], [-0.005, 1.853, 22.996], [-2.137, 3.997, 23.959], [2.111, 3.997, 23.959]]}, "structure_relaxed_in_r2scan": {"lattice_angstrom": [[4.247, 4.248, 0.0], [-4.247, 4.248, 0.0], [-2.155, 1.812, 41.829]], "species": ["B", "B", "B", "B", "B", "B", "B", "B", "B", "B", "La", "La", "P", "P", "In", "In", "As", "As", "In", "In", "P", "P", "In", "In", "As", "As", "In", "In", "P", "P", "In", "In", "As", "As", "In", "In", "P", "P", "In", "In", "As", "As", "In", "In", "P", "P", "In", "In", "As", "As", "La", "La", "B", "B", "B", "B", "B", "B", "B", "B", "B", "B", "B", "B", "La", "La", "B", "B", "B", "B", "B", "B", "B", "B", "B", "B", "B", "B", "La", "La", "B", "B"], "cartesian_positions_angstrom": [[1.307, 6.37, -16.766], [1.307, 2.123, -16.766], [0.025, 5.095, -16.743], [-1.258, 6.37, -16.765], [0.025, 0.847, -16.743], [-1.258, 2.123, -16.765], [0.025, 7.647, -16.744], [0.025, 3.399, -16.744], [0.023, 6.37, -15.5], [0.023, 2.122, -15.5], [-2.096, 4.248, -14.939], [2.151, 4.248, -14.939], [0.048, 2.123, -13.591], [0.048, 6.371, -13.591], [-0.001, -0.001, -12.075], [-0.001, 4.247, -12.075], [2.122, 4.247, -10.509], [-2.125, 4.247, -10.509], [2.124, 2.123, -8.945], [2.124, 6.371, -8.945], [0.0, 6.372, -7.501], [0.0, 2.124, -7.501], [0.0, 0.0, -6.048], [0.0, 4.248, -6.048], [2.124, 4.248, -4.501], [-2.124, 4.248, -4.501], [2.124, 2.124, -2.952], [2.124, 6.372, -2.952], [0.0, 6.372, -1.5], [0.0, 2.124, -1.5], [0.0, 0.0, -0.047], [0.0, 4.248, -0.047], [2.124, 4.248, 1.5], [-2.124, 4.248, 1.5], [2.124, 2.124, 3.048], [2.124, 6.372, 3.048], [0.0, 6.372, 4.501], [0.0, 2.124, 4.501], [0.0, 0.0, 5.954], [0.0, 4.248, 5.954], [2.124, 4.248, 7.501], [-2.124, 4.248, 7.501], [2.12, 2.128, 9.047], [2.12, 6.376, 9.047], [-0.004, 2.181, 10.505], [-0.004, 6.429, 10.505], [-0.006, 0.06, 11.991], [-0.006, 4.308, 11.991], [-2.13, 3.646, 13.552], [2.117, 3.646, 13.551], [-0.009, 1.728, 15.047], [-0.009, 5.976, 15.047], [-2.132, 3.92, 15.574], [2.115, 3.92, 15.574], [0.838, 3.899, 16.824], [-3.41, 3.899, 16.824], [3.392, 3.899, 16.824], [-0.856, 3.899, 16.824], [2.115, 2.622, 16.841], [-2.133, 5.185, 16.831], [-2.133, 2.622, 16.842], [2.115, 5.185, 16.831], [-2.133, 3.902, 18.058], [2.114, 3.902, 18.058], [-0.009, 6.047, 18.837], [-0.009, 1.799, 18.837], [-2.132, 3.923, 19.712], [2.115, 3.923, 19.712], [-3.399, 3.927, 20.955], [0.849, 3.927, 20.955], [-2.132, 5.195, 20.946], [2.115, 5.195, 20.946], [-0.865, 3.927, 20.955], [3.382, 3.927, 20.955], [-2.132, 2.66, 20.951], [2.115, 2.66, 20.951], [-2.132, 3.93, 22.191], [2.116, 3.93, 22.191], [-0.008, 6.055, 23.064], [-0.008, 1.808, 23.063], [-2.13, 3.936, 23.847], [2.117, 3.936, 23.847]]}}, {"contact_face": "(100)", "contact_strains_percent": [2.3, 2.3], "area_angstrom2": 90.2, "formula": "As25B90In45La20P25", "electron_barrier_eV": 0.15, "hole_barrier_eV": 0.61, "interface_energy_J_per_m2": 0.37, "k_mesh": [4, 4, 1], "largest_force_eV_per_angstrom": 0.059, "relaxation_settled": true, "thickest_mixed_layer_angstrom": 0.0, "contact_atoms": 110, "contact_atoms_over_3.6_angstrom_from_the_semiconductors": 50, "structure_from_the_learned_potential": {"lattice_angstrom": [[-8.495, 4.248, 0.0], [-4.247, -8.496, 0.0], [0.01, 0.038, 42.614]], "species": ["B", "B", "B", "B", "B", "B", "B", "B", "B", "B", "B", "B", "B", "B", "B", "B", "B", "B", "B", "B", "B", "B", "B", "B", "B", "La", "La", "La", "La", "La", "P", "P", "P", "P", "As", "In", "In", "In", "In", "In", "As", "As", "As", "As", "As", "In", "In", "In", "In", "In", "P", "P", "P", "P", "P", "In", "In", "In", "In", "In", "As", "As", "As", "As", "As", "In", "In", "In", "In", "In", "P", "P", "P", "P", "P", "In", "In", "In", "In", "In", "As", "As", "As", "As", "As", "In", "In", "In", "In", "In", "P", "P", "P", "P", "P", "In", "In", "In", "In", "In", "As", "As", "As", "As", "As", "In", "In", "In", "In", "In", "P", "P", "P", "P", "P", "In", "In", "In", "In", "In", "As", "As", "As", "As", "P", "La", "La", "La", "La", "La", "B", "B", "B", "B", "B", "B", "B", "B", "B", "B", "B", "B", "B", "B", "B", "B", "B", "B", "B", "B", "B", "B", "B", "B", "B", "B", "B", "B", "B", "B", "La", "La", "La", "La", "La", "B", "B", "B", "B", "B", "B", "B", "B", "B", "B", "B", "B", "B", "B", "B", "B", "B", "B", "B", "B", "B", "B", "B", "B", "B", "B", "B", "B", "B", "B", "La", "La", "La", "La", "La", "B", "B", "B", "B", "B"], "cartesian_positions_angstrom": [[-9.634, -5.665, -17.201], [-5.64, 1.063, -17.193], [-7.408, 1.315, -17.199], [-7.155, 3.085, -17.193], [-9.032, -1.485, -17.178], [-8.775, 0.29, -17.176], [-8.267, -4.638, -17.18], [-8.01, -2.861, -17.179], [-12.426, -4.042, -17.146], [-4.614, -0.304, -17.146], [-1.459, 0.462, -17.135], [-2.838, -0.562, -17.132], [-6.491, -4.889, -17.144], [-2.059, -3.705, -17.14], [-10.796, -1.231, -17.14], [-6.247, -3.116, -17.14], [-3.678, -6.52, -17.124], [-4.868, -2.075, -17.12], [-5.45, -6.27, -17.116], [-3.097, -2.324, -17.108], [-6.398, 2.072, -15.962], [-9.748, -0.463, -15.931], [-7.294, -3.89, -15.92], [-4.674, -7.315, -15.872], [-3.866, -1.277, -15.867], [-4.294, -4.299, -15.222], [-10.192, -3.503, -15.154], [-6.819, -0.866, -15.15], [-3.446, 1.665, -15.135], [-9.35, 2.512, -15.131], [-6.39, 2.073, -14.094], [-7.203, -3.722, -14.029], [-4.782, -7.217, -13.955], [-3.79, -1.358, -13.943], [-9.852, -0.643, -13.928], [-4.22, -4.253, -12.035], [-8.334, -5.018, -12.027], [-4.177, 0.506, -11.991], [-8.567, 3.737, -11.998], [-8.622, 0.783, -11.976], [-10.556, -4.26, -10.689], [-6.414, 0.02, -10.657], [-6.356, -4.272, -10.443], [-2.12, 0.003, -10.421], [-2.127, -4.216, -10.409], [-6.369, 2.136, -9.006], [-10.601, -2.172, -8.987], [-6.355, -6.364, -8.897], [-6.39, -2.081, -8.987], [-2.14, -2.113, -8.888], [-8.495, -6.372, -7.501], [-8.495, -2.124, -7.501], [-4.247, -6.372, -7.501], [-4.247, -2.124, -7.501], [-8.495, 2.124, -7.501], [-8.495, -4.248, -6.048], [-8.495, 0.0, -6.048], [-4.247, -4.248, -6.048], [-4.247, 0.0, -6.048], [0.0, 0.0, -6.048], [-10.618, -4.248, -4.501], [-10.618, 0.0, -4.501], [-6.371, -4.248, -4.501], [-6.371, 0.0, -4.501], [-2.124, 0.0, -4.501], [-6.371, 2.124, -2.952], [-10.618, -2.124, -2.952], [-6.371, -6.372, -2.952], [-6.371, -2.124, -2.952], [-2.124, -2.124, -2.952], [-8.495, -6.372, -1.5], [-8.495, -2.124, -1.5], [-4.247, -6.372, -1.5], [-4.247, -2.124, -1.5], [-8.495, 2.124, -1.5], [-8.495, -4.248, -0.047], [-8.495, 0.0, -0.047], [-4.247, -4.248, -0.047], [-4.247, 0.0, -0.047], [0.0, 0.0, -0.047], [-10.618, -4.248, 1.5], [-10.618, 0.0, 1.5], [-6.371, -4.248, 1.5], [-6.371, 0.0, 1.5], [-2.124, 0.0, 1.5], [-6.371, 2.124, 3.048], [-10.618, -2.124, 3.048], [-6.371, -6.372, 3.048], [-6.371, -2.124, 3.048], [-2.124, -2.124, 3.048], [-8.495, -6.372, 4.501], [-8.495, -2.124, 4.501], [-4.247, -6.372, 4.501], [-4.247, -2.124, 4.501], [-8.495, 2.124, 4.501], [-8.495, -4.248, 5.954], [-8.495, 0.0, 5.954], [-4.247, -4.248, 5.954], [-4.247, 0.0, 5.954], [0.0, 0.0, 5.954], [-10.618, -4.248, 7.501], [-10.618, 0.0, 7.501], [-6.371, -4.248, 7.501], [-6.371, 0.0, 7.501], [-2.124, 0.0, 7.501], [-6.375, 2.124, 9.061], [-10.624, -2.099, 8.997], [-6.408, -6.388, 9.087], [-6.376, -2.149, 8.997], [-2.093, -2.107, 9.087], [-8.5, -2.13, 10.425], [-4.279, -2.16, 10.447], [-4.223, -6.351, 10.45], [-8.463, 2.164, 10.631], [-4.286, 2.069, 10.63], [-7.948, -0.063, 11.872], [-5.0, -0.132, 11.887], [-9.05, -4.199, 11.87], [-11.996, -4.134, 11.893], [-4.252, -4.253, 12.018], [-9.845, -0.536, 13.852], [-7.158, -3.742, 13.851], [-3.676, -1.344, 13.939], [-4.832, -7.175, 13.938], [-6.382, 2.113, 14.097], [-6.791, -0.799, 15.127], [-9.303, 2.558, 15.19], [-3.447, 1.664, 15.191], [-10.207, -3.466, 15.137], [-4.257, -4.261, 15.227], [-9.746, -0.414, 15.889], [-7.267, -3.857, 15.888], [-4.667, -7.284, 15.941], [-3.849, -1.238, 15.941], [-6.384, 2.113, 15.968], [-10.782, -1.19, 17.118], [-6.232, -3.082, 17.117], [-2.04, -3.663, 17.129], [-5.44, -6.232, 17.146], [-3.667, -6.478, 17.149], [-6.48, -4.854, 17.132], [-7.995, -2.825, 17.13], [-9.02, -1.444, 17.134], [-3.08, -2.286, 17.15], [-4.853, -2.042, 17.147], [-8.251, -4.602, 17.149], [-8.762, 0.329, 17.15], [-12.413, -4.005, 17.191], [-4.6, -0.264, 17.185], [-1.447, 0.498, 17.19], [-2.824, -0.523, 17.19], [-7.394, 1.354, 17.199], [-9.619, -5.628, 17.199], [-7.14, 3.123, 17.207], [-5.626, 1.103, 17.209], [-4.679, -7.22, 18.401], [-3.842, -1.299, 18.4], [-7.229, -3.837, 18.364], [-6.383, 2.112, 18.426], [-9.786, -0.434, 18.365], [-3.4, 1.673, 19.282], [-6.798, -0.875, 19.227], [-10.192, -3.425, 19.239], [-9.342, 2.526, 19.28], [-4.248, -4.272, 19.282], [-4.684, -7.225, 20.081], [-3.838, -1.293, 20.081], [-7.227, -3.835, 20.054], [-6.384, 2.113, 20.085], [-9.788, -0.436, 20.055], [-5.442, -6.221, 21.317], [-4.593, -0.281, 21.319], [-7.99, -2.826, 21.296], [-7.142, 3.124, 21.31], [-2.047, -3.675, 21.301], [-1.445, 0.508, 21.322], [-4.844, -2.046, 21.317], [-8.239, -4.591, 21.3], [-7.394, 1.355, 21.308], [-10.792, -1.193, 21.301], [-3.677, -6.476, 21.318], [-2.829, -0.534, 21.323], [-6.223, -3.08, 21.301], [-9.622, -5.629, 21.309], [-8.777, 0.318, 21.301], [-12.425, -3.989, 21.321], [-3.081, -2.297, 21.32], [-6.476, -4.842, 21.304], [-5.63, 1.102, 21.315], [-9.029, -1.443, 21.301], [-4.685, -7.226, 22.563], [-3.837, -1.295, 22.565], [-7.227, -3.836, 22.538], [-6.386, 2.113, 22.535], [-9.791, -0.434, 22.54], [-3.402, 1.672, 23.398], [-6.8, -0.874, 23.363], [-10.193, -3.423, 23.363], [-9.344, 2.524, 23.394], [-4.249, -4.272, 23.348], [-4.684, -7.228, 24.251], [-3.84, -1.292, 24.254], [-7.224, -3.838, 24.219], [-6.388, 2.112, 24.194], [-9.798, -0.429, 24.221]]}, "structure_relaxed_in_r2scan": {"lattice_angstrom": [[-8.495, 4.248, 0.0], [-4.247, -8.496, 0.0], [0.014, 0.044, 42.663]], "species": ["B", "B", "B", "B", "B", "B", "B", "B", "B", "B", "B", "B", "B", "B", "B", "B", "B", "B", "B", "B", "B", "B", "B", "B", "B", "La", "La", "La", "La", "La", "P", "P", "P", "P", "As", "In", "In", "In", "In", "In", "As", "As", "As", "As", "As", "In", "In", "In", "In", "In", "P", "P", "P", "P", "P", "In", "In", "In", "In", "In", "As", "As", "As", "As", "As", "In", "In", "In", "In", "In", "P", "P", "P", "P", "P", "In", "In", "In", "In", "In", "As", "As", "As", "As", "As", "In", "In", "In", "In", "In", "P", "P", "P", "P", "P", "In", "In", "In", "In", "In", "As", "As", "As", "As", "As", "In", "In", "In", "In", "In", "P", "P", "P", "P", "P", "In", "In", "In", "In", "In", "As", "As", "As", "As", "P", "La", "La", "La", "La", "La", "B", "B", "B", "B", "B", "B", "B", "B", "B", "B", "B", "B", "B", "B", "B", "B", "B", "B", "B", "B", "B", "B", "B", "B", "B", "B", "B", "B", "B", "B", "La", "La", "La", "La", "La", "B", "B", "B", "B", "B", "B", "B", "B", "B", "B", "B", "B", "B", "B", "B", "B", "B", "B", "B", "B", "B", "B", "B", "B", "B", "B", "B", "B", "B", "B", "La", "La", "La", "La", "La", "B", "B", "B", "B", "B"], "cartesian_positions_angstrom": [[-9.632, -5.667, -17.223], [-5.634, 1.057, -17.217], [-7.407, 1.308, -17.22], [-7.156, 3.08, -17.218], [-9.025, -1.493, -17.21], [-8.767, 0.284, -17.204], [-8.27, -4.643, -17.206], [-8.014, -2.864, -17.21], [-12.422, -4.051, -17.184], [-4.616, -0.307, -17.182], [-1.465, 0.454, -17.182], [-2.831, -0.563, -17.179], [-6.488, -4.905, -17.188], [-2.055, -3.701, -17.185], [-10.797, -1.242, -17.175], [-6.242, -3.114, -17.174], [-3.666, -6.525, -17.169], [-4.877, -2.079, -17.165], [-5.459, -6.273, -17.161], [-3.084, -2.332, -17.155], [-6.395, 2.068, -15.979], [-9.753, -0.467, -15.955], [-7.287, -3.894, -15.947], [-4.683, -7.316, -15.913], [-3.857, -1.287, -15.907], [-4.293, -4.296, -15.169], [-10.234, -3.488, -15.16], [-6.793, -0.899, -15.145], [-3.427, 1.682, -15.155], [-9.362, 2.471, -15.146], [-6.389, 2.074, -14.104], [-7.18, -3.757, -14.056], [-4.769, -7.204, -14.004], [-3.79, -1.381, -13.993], [-9.864, -0.625, -13.95], [-4.235, -4.247, -12.018], [-8.324, -5.078, -12.04], [-4.186, 0.482, -12.019], [-8.554, 3.75, -12.016], [-8.637, 0.834, -11.986], [-10.538, -4.252, -10.692], [-6.431, 0.002, -10.667], [-6.367, -4.264, -10.442], [-2.121, 0.001, -10.441], [-2.128, -4.224, -10.416], [-6.368, 2.13, -9.018], [-10.599, -2.176, -8.987], [-6.35, -6.371, -8.909], [-6.391, -2.081, -8.982], [-2.146, -2.112, -8.9], [-8.495, -6.372, -7.501], [-8.495, -2.124, -7.501], [-4.247, -6.372, -7.501], [-4.247, -2.124, -7.501], [-8.495, 2.124, -7.501], [-8.495, -4.248, -6.048], [-8.495, 0.0, -6.048], [-4.247, -4.248, -6.048], [-4.247, 0.0, -6.048], [0.0, 0.0, -6.048], [-10.618, -4.248, -4.501], [-10.618, 0.0, -4.501], [-6.371, -4.248, -4.501], [-6.371, 0.0, -4.501], [-2.124, 0.0, -4.501], [-6.371, 2.124, -2.952], [-10.618, -2.124, -2.952], [-6.371, -6.372, -2.952], [-6.371, -2.124, -2.952], [-2.124, -2.124, -2.952], [-8.495, -6.372, -1.5], [-8.495, -2.124, -1.5], [-4.247, -6.372, -1.5], [-4.247, -2.124, -1.5], [-8.495, 2.124, -1.5], [-8.495, -4.248, -0.047], [-8.495, 0.0, -0.047], [-4.247, -4.248, -0.047], [-4.247, 0.0, -0.047], [0.0, 0.0, -0.047], [-10.618, -4.248, 1.5], [-10.618, 0.0, 1.5], [-6.371, -4.248, 1.5], [-6.371, 0.0, 1.5], [-2.124, 0.0, 1.5], [-6.371, 2.124, 3.048], [-10.618, -2.124, 3.048], [-6.371, -6.372, 3.048], [-6.371, -2.124, 3.048], [-2.124, -2.124, 3.048], [-8.495, -6.372, 4.501], [-8.495, -2.124, 4.501], [-4.247, -6.372, 4.501], [-4.247, -2.124, 4.501], [-8.495, 2.124, 4.501], [-8.495, -4.248, 5.954], [-8.495, 0.0, 5.954], [-4.247, -4.248, 5.954], [-4.247, 0.0, 5.954], [0.0, 0.0, 5.954], [-10.618, -4.248, 7.501], [-10.618, 0.0, 7.501], [-6.371, -4.248, 7.501], [-6.371, 0.0, 7.501], [-2.124, 0.0, 7.501], [-6.373, 2.123, 9.085], [-10.61, -2.097, 9.007], [-6.411, -6.39, 9.092], [-6.384, -2.151, 9.007], [-2.087, -2.107, 9.091], [-8.497, -2.126, 10.448], [-4.277, -2.145, 10.441], [-4.221, -6.354, 10.442], [-8.479, 2.18, 10.649], [-4.268, 2.065, 10.649], [-7.953, -0.046, 11.887], [-5.038, -0.132, 11.89], [-9.044, -4.205, 11.886], [-11.958, -4.121, 11.891], [-4.25, -4.25, 11.975], [-9.854, -0.522, 13.875], [-7.147, -3.747, 13.876], [-3.689, -1.356, 13.937], [-4.821, -7.157, 13.936], [-6.379, 2.116, 14.089], [-6.766, -0.822, 15.12], [-9.319, 2.527, 15.153], [-3.44, 1.704, 15.152], [-10.24, -3.444, 15.121], [-4.255, -4.257, 15.151], [-9.74, -0.42, 15.904], [-7.267, -3.846, 15.904], [-4.669, -7.276, 15.942], [-3.843, -1.239, 15.942], [-6.38, 2.115, 15.966], [-10.781, -1.199, 17.14], [-6.226, -3.068, 17.141], [-2.035, -3.652, 17.152], [-5.444, -6.228, 17.16], [-3.653, -6.476, 17.17], [-6.478, -4.863, 17.152], [-7.995, -2.816, 17.162], [-9.011, -1.451, 17.161], [-3.068, -2.287, 17.161], [-4.859, -2.038, 17.17], [-8.252, -4.602, 17.169], [-8.755, 0.334, 17.169], [-12.411, -4.01, 17.193], [-4.596, -0.257, 17.193], [-1.448, 0.496, 17.198], [-2.818, -0.515, 17.199], [-7.391, 1.353, 17.204], [-9.616, -5.621, 17.204], [-7.14, 3.125, 17.21], [-5.619, 1.104, 17.209], [-4.674, -7.222, 18.421], [-3.838, -1.293, 18.422], [-7.226, -3.835, 18.394], [-6.38, 2.114, 18.44], [-9.781, -0.432, 18.394], [-3.405, 1.686, 19.258], [-6.806, -0.865, 19.245], [-10.2, -3.403, 19.246], [-9.355, 2.542, 19.257], [-4.256, -4.258, 19.218], [-4.681, -7.227, 20.091], [-3.833, -1.29, 20.092], [-7.224, -3.834, 20.07], [-6.38, 2.113, 20.093], [-9.784, -0.435, 20.07], [-5.443, -6.214, 21.332], [-4.594, -0.271, 21.333], [-7.992, -2.818, 21.314], [-7.143, 3.131, 21.326], [-2.048, -3.667, 21.319], [-1.449, 0.501, 21.334], [-4.848, -2.05, 21.33], [-8.244, -4.596, 21.316], [-7.398, 1.351, 21.322], [-10.796, -1.197, 21.317], [-3.664, -6.468, 21.33], [-2.817, -0.523, 21.335], [-6.211, -3.073, 21.318], [-9.61, -5.62, 21.323], [-8.763, 0.326, 21.316], [-12.414, -3.999, 21.331], [-3.071, -2.304, 21.332], [-6.465, -4.85, 21.319], [-5.618, 1.095, 21.327], [-9.015, -1.451, 21.314], [-4.68, -7.227, 22.578], [-3.833, -1.291, 22.58], [-7.226, -3.834, 22.558], [-6.381, 2.113, 22.556], [-9.782, -0.435, 22.557], [-3.402, 1.687, 23.4], [-6.806, -0.862, 23.397], [-10.2, -3.406, 23.393], [-9.36, 2.538, 23.401], [-4.257, -4.259, 23.428], [-4.676, -7.23, 24.252], [-3.837, -1.288, 24.255], [-7.224, -3.838, 24.228], [-6.382, 2.112, 24.209], [-9.786, -0.428, 24.228]]}}], "notes_on_the_results": {"notes": ["in cells 1 and 2 the two interfaces together are rich in the semiconductor's anions, as the search could choose among a face's endings and add atoms; a real contact with fewer to draw on could have another barrier", "at electron barriers under 0.10 eV the Fermi level is inside r²SCAN's own conduction band, whose electrons may hold the barrier up", "the search could add or remove atoms at the chemical potentials given, as if from a reservoir, and the interface energy includes what that gained; had the two crystals been their only source, with pure elements left over or the alloy's proportions shifted, the same cells would give 1.61 J/m², or less if those elements reacted in turn", "along (001) this ordered alloy is a stack of pure planes, and the search tried only three of each face's four endings, so which parent compound's layer meets the contact, and a surplus of up to a plane, may come from that limit or from only a slight preference"]}, "run_times": ["structure search with the learned potential PET-MAD, 3 runs (82 to 205 atoms): 606 to 1,272 s each on 16 vCPUs (AMD EPYC).", "r²SCAN relaxation in our DFT code, 2 runs (82 to 205 atoms): 57 to 281 s each on 16 vCPUs (AMD EPYC, Intel Xeon).", "r²SCAN single point in our DFT code (82 atoms): 112 s on 16 vCPUs (AMD EPYC).", "r²SCAN single point in our DFT code (205 atoms): 134 s on 60 vCPUs (AMD EPYC)."]}